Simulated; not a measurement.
{"material": "amorphous Si₆₅Mg₃₅ oxynitride with 56% N", "family": "silicate glasses and oxynitrides", "design": {"base": "Si", "second": "Mg", "second_percent": 35, "third": null, "third_percent": 0, "fourth": null, "fourth_percent": 0, "nitrogen": 56}, "nominal_atomic_percent": {"Mg": 15.29, "N": 31.54, "O": 24.78, "Si": 28.4}, "method": "The learned potential PET-MAD-S 1.6 cooled 6 melts of about 99 atoms (starting temperature 3800 to 4000 K) at 83 to 87 K/ps, with its pressure corrected to DFT's, to 45% of their starting temperature, and then to 300 K in a few ps. r²SCAN+rVV10 then relaxed each glass's atoms and volume at 0 K. Springs kept the hot anions from pairing. So fast a quench leaves more disorder than a real glass has, and the composition may really crystallise or unmix. VASP then calculated the cells in r²SCAN+rVV10 at one k-point, without spin. A cell counts as relaxed if no force is over 0.15 eV/Å. A learned potential proposes how the ions follow a strain or a field, and directions in which it slides are pinned. That can leave one cell's modulus a fifth too high. The moduli are Voigt's averages, an upper bound. Neighbours are counted within 1.32 times the cation's usual distance to its three nearest anions, and their means are over the cations. The mean bond length averages each kind of bond's median. The formation energy is from the elements' crystals and molecules, whose runs had their own cutoff and k-meshes, with no correction. The electrons' responses are plain r²SCAN's. The spectrum is of independent electrons on a finer mesh, with the empty bands raised by HSE06's shift. Tauc's line is fitted where α is 30,000 to 200,000 per cm, and no gap is given where it ends well below the cells' lowest transitions. The index is at 633 nm, from ε∞ in a finite field, with that spectrum's dispersion.", "check_against_measurements": {"summary": "Against measurements on dense films and bulk glasses of oxides and oxynitrides, this method's mean error, and its root-mean-square error in a change, were: density 1% low and 5% (45 cases); Young's modulus 18% low and 21% (29 cases); index 1% high and 3% (34 cases); dielectric constant κ 3% low and 37% (76 cases); Tauc gap 13% low and 23% (31 cases, and 1 with no value). Over amorphous materials of all sorts, they were 1% high and 2% for 50 bond lengths, and 1% high and 13% for 53 coordination numbers. No formation energy or thermal conductivity was compared.", "properties": {"density": {"bar": "met", "least_change_taken_as_resolved": "12%"}, "Young's modulus": {"bar": "missed, with an error in a change of 21% (23% among films), against a bar of 11% and 64% for predicting no change", "least_change_taken_as_resolved": "26%"}, "refractive index": {"bar": "missed, with an error in a change of 4.1% among films, against a bar of 3.5% and 19% for predicting no change", "least_change_taken_as_resolved": "7%"}, "dielectric constant κ": {"bar": "missed, with an error in a change of 37% (45% among films), against a bar of 15% and 90% for predicting no change", "least_change_taken_as_resolved": "57%"}, "Tauc gap": {"bar": "missed, with an error in a change of 23%, against a bar of 9% and 39% for predicting no change", "least_change_taken_as_resolved": "26%"}, "mean bond length": {"bar": "missed, with an error in a change of 2.7% among films, against a bar of 2% and 22% for predicting no change", "least_change_taken_as_resolved": "4%"}, "mean coordination number": {"bar": "missed, with an error in a change of 13% (15% among films), against a bar of 10% and 69% for predicting no change", "least_change_taken_as_resolved": "17%"}}}, "density_g_per_cm3": {"mean": 2.897, "standard_error": 0.01, "cells": 6}, "youngs_modulus_gpa": {"mean": 169.504, "standard_error": 3.403, "cells": 6}, "refractive_index": {"mean": 1.827, "standard_error": 0.004, "cells": 4}, "static_dielectric_constant": {"mean": 8.563, "standard_error": 0.226, "cells": 4}, "tauc_gap_ev": {"mean": 5.104, "standard_error": 0.033, "cells": 4}, "mean_coordination": {"mean": 4.227, "standard_error": 0.01, "cells": 6}, "mean_bond_length_angstrom": {"mean": 1.851, "standard_error": 0.003, "cells": 6}, "formation_energy_ev_per_atom": {"mean": -1.916, "standard_error": 0.002, "cells": 6}, "reuss_lower_bound_on_youngs_modulus_gpa": 162.169, "neighbours": {"Mg": {"N": {"number": 2.407, "median_distance_angstrom": 2.145}, "O": {"number": 2.253, "median_distance_angstrom": 2.026}}, "N": {"Mg": {"number": 1.165, "median_distance_angstrom": 2.145}, "Si": {"number": 2.399, "median_distance_angstrom": 1.726}}, "O": {"Mg": {"number": 1.395, "median_distance_angstrom": 2.026}, "Si": {"number": 1.524, "median_distance_angstrom": 1.652}}, "Si": {"N": {"number": 2.669, "median_distance_angstrom": 1.726}, "O": {"number": 1.325, "median_distance_angstrom": 1.652}}}, "spectrum": {"note": "Near and below the gap it includes the defect states that so fast a quench leaves.", "photon_energy_ev": [4.1, 4.6, 5.1, 5.6, 6.1, 6.6, 7.1, 7.6, 8.1], "epsilon_2": [0.002, 0.022, 0.056, 0.138, 0.346, 0.715, 1.245, 1.792, 2.36]}, "notes_on_the_results": {"remarks": ["HSE06's highest filled and lowest empty levels at Γ, which may be a defect's, lie 4.37, 4.45, 4.54, 3.76 eV apart in the cells. It puts the six levels on each side of the gap 0.92 eV further apart, on average, than r²SCAN does.", "Tauc's line is fitted to the cells' mean r²SCAN spectrum of independent electrons, raised by that much, where α is 30,000 to 200,000 cm⁻¹. α first reaches 10,000 cm⁻¹ at 5.35 eV and 100,000 cm⁻¹ at 6.55 eV.", "The cells' own indices are 1.839, 1.819, 1.822, 1.828, and those cells' mean density is 2.891 g/cm³."]}, "run_times": ["melt and quench on the learned potential PET-MAD-S 1.6 (with VASP's single points, to correct its pressure), 6 runs (96 to 101 atoms): 7,048 to 7,451 s each on 4 vCPUs (AMD EPYC).", "r²SCAN+rVV10 relaxation in VASP, 6 runs (96 to 101 atoms): 152 to 350 s each on 16 vCPUs (AMD EPYC, Intel Xeon).", "r²SCAN response to a field in VASP, 4 runs (96 to 101 atoms): 487 to 848 s each on 16 vCPUs (AMD EPYC, Intel Xeon).", "r²SCAN+rVV10 force constants in VASP, 4 runs (96 to 101 atoms): 310 to 475 s each on 16 vCPUs (AMD EPYC, Intel Xeon).", "r²SCAN+rVV10 elastic constants in VASP, 6 runs (96 to 101 atoms): 675 to 917 s each on 16 vCPUs (AMD EPYC).", "HSE06 levels in VASP, 4 runs (96 to 101 atoms): 92 to 132 s each on 16 vCPUs (AMD EPYC).", "r²SCAN optical spectrum in VASP, 4 runs (96 to 101 atoms): 330 to 480 s each on 16 vCPUs (AMD EPYC)."]}